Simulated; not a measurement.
{"material": "amorphous SiO₂/largely crystalline HfO₂ with an oxide layer of 50% Lu and 50% V", "family": "dipole layers between amorphous silica and largely crystalline hafnia", "design": {"dopant": "V", "codopant": "Lu", "share": 50}, "added_cations_1e14_per_cm2": {"Lu": 3.63, "V": 3.63}, "method": "Learned potentials made this structure. NEP89 quenched the two films, and PET-MAD relaxed them, and then, with every mass set to 25 u, melted the middle of the stack at 5000 K, held it at 3200 K for 4.5 ps, cooled it to 1400 K in 9 ps and then to 100 K, and relaxed it. r²SCAN at 500 eV (PAW, Γ point, dipole correction) then relaxed it for up to 12 steps, towards 0.12 eV/Å. Atoms tagged 0 stayed where the potentials put them, and those tagged 2 moved as one body. The undoped stacks' and crystalline oxides' values were calculated beforehand in the DFT code, with the same PAW files. A threshold shift is the vacuum step of a blank, which is the same stack with a layer of HfO₂, less this stack's.", "check_against_measurements": "This method missed its check: for six elements, differences between mean shifts were 0.32 V off, where 0.25 was allowed and predicting no change gives 0.44. That supports a large change's direction, and not its size. The other quantities are unchecked. No measured shift was compared for Lu. No measured shift was compared for V.", "limits": "There is no silicon channel, gate metal or fixed charge, and the layer was put at the interface by hand. The potentials have no explicit long-range electrostatics. PET-MAD's energies favour large dipoles more than r²SCAN's do, so it probably exaggerates differences between layers. The slab's free faces can set its gap. The melt's height is fixed by an assumed volume for each oxide, which the added thickness mostly repeats.", "note": "This is one small glass. Its step scatters from glass to glass by 0.6 to 1.2 V, depending on the layer, so only the mean of many is a prediction. A state's shares are as the DFT code divides it among the atoms, and another division would give other shares.", "zero_of_the_shifts": "The blank only adds HfO₂ to HfO₂, which should shift nothing, yet its vacuum step lies 0.26 ± 0.05 V from that of the stack with no layer, for an unknown cause. So the zero of these shifts is unsure by about that much, and those from the blank were mostly more negative than the measured ones. This layer's mean shift is negative from the blank and positive from the stack with no layer, so the calculation doesn't show which way it moves a threshold.", "threshold_shift_of_all_cells_V": {"mean": -0.132, "standard_error": 0.076, "cells": 128, "mean_from_the_stack_with_no_layer": 0.132}, "r2SCAN": {"vacuum_step_hafnia_less_silica_eV": -1.642, "slab_gap_eV": 2.544, "highest_filled_state_shares": {"O": 0.93, "Si": 0.03, "Hf": 0.0, "Lu": 0.03, "V": 0.0}, "lowest_empty_state_shares": {"O": 0.21, "Si": 0.0, "Hf": 0.02, "Lu": 0.02, "V": 0.75}, "threshold_shift_V": 0.254, "largest_force_left_eV_per_angstrom": 0.119, "dopants": {"Lu": {"effective_coordination_number": 5.87, "oxygen_bond_angstrom": 2.231, "share_of_its_oxygens_on_Si": 0.32, "share_of_its_oxygens_on_Hf": 0.36}, "V": {"effective_coordination_number": 4.11, "oxygen_bond_angstrom": 1.754, "share_of_its_oxygens_on_Si": 0.0, "share_of_its_oxygens_on_Hf": 0.56}}, "Si_O_Si_bridges": 47, "oxygens_on_one_Si": 3, "O_O_bonds": 0}, "structure_from_the_learned_potentials": {"cell_angstrom": [10.5, 10.5, 30.0], "elements": "O O O Si O O Si Si O O O O O O Si O O Si Si O O O Si O O Si Si Si Si O O O Si Si O O O O O O O O O Si O Si O O O O O O Si Si Si O Si O Si O Si O O Si O Si Si O O O O O O O Hf O O O Hf O O O Hf O O O O Hf Hf Hf O Hf Hf Hf O Hf Hf O Hf O Hf Hf O O O Hf Hf O O O O O Hf O O O Hf O O O Hf Hf O Hf O Hf Hf O O O O O O O O O Hf O O O O O O O O Lu O O O O O V O O V O O Lu Lu V Lu O O V O O O O", "tags": "001010111011001110000110000011110101011110001100110011000111111100001100212122211211121222112121112111212212211112122212222121111112221122221212111111111111111111111111", "positions_angstrom": [[1.993, 1.491, 9.092], [4.124, 2.274, 7.695], [2.108, 8.646, 12.414], [9.264, 4.665, 6.17], [8.613, 8.736, 10.128], [5.684, 2.677, 5.663], [4.681, 9.82, 9.737], [3.872, 4.086, 11.326], [8.345, 0.644, 10.721], [8.797, 4.752, 7.725], [8.522, 0.221, 13.522], [0.808, 5.679, 9.822], [2.145, 7.383, 8.155], [10.11, 0.345, 8.847], [6.594, 5.355, 10.822], [9.968, 8.734, 12.886], [3.574, 3.636, 9.825], [0.971, 0.713, 8.084], [4.201, 2.12, 6.089], [4.209, 0.537, 5.727], [8.827, 8.846, 6.18], [4.332, 2.743, 12.155], [8.733, 10.21, 9.437], [0.707, 1.694, 6.801], [6.186, 9.282, 6.16], [2.077, 8.446, 6.922], [9.853, 7.606, 6.49], [4.667, 9.713, 6.548], [4.778, 1.173, 12.079], [2.756, 6.407, 11.111], [7.873, 4.895, 11.715], [6.637, 4.624, 9.368], [0.854, 7.152, 9.119], [9.054, 3.78, 11.455], [7.365, 2.613, 7.794], [7.389, 8.602, 12.462], [4.688, 10.034, 8.136], [3.601, 8.71, 10.157], [0.569, 6.481, 12.415], [0.658, 8.211, 10.376], [4.536, 7.98, 12.555], [10.065, 7.369, 8.116], [2.804, 2.816, 5.516], [7.881, 3.848, 8.712], [4.4, 0.696, 10.578], [7.956, 1.12, 12.207], [1.689, 9.894, 7.527], [1.978, 3.761, 7.793], [0.065, 4.176, 11.698], [6.719, 6.913, 10.53], [3.549, 8.567, 6.247], [7.71, 10.076, 8.183], [3.337, 7.846, 11.52], [1.266, 5.371, 11.417], [2.926, 2.761, 8.662], [8.186, 3.61, 5.497], [1.425, 3.113, 6.408], [6.131, 9.398, 10.275], [8.508, 9.009, 13.547], [8.677, 2.536, 12.472], [7.208, 8.382, 10.873], [6.364, 1.11, 12.365], [3.9, 0.596, 13.307], [0.633, 8.036, 12.015], [9.304, 6.249, 5.754], [7.235, 2.443, 6.172], [7.643, 9.903, 6.573], [7.726, 0.898, 5.881], [8.812, 3.294, 9.914], [2.455, 4.288, 12.12], [0.268, 4.088, 5.837], [0.856, 7.983, 5.938], [8.269, 4.862, 24.45], [9.475, 8.337, 20.838], [1.725, 3.109, 24.074], [6.252, 3.553, 17.388], [8.266, 1.363, 24.446], [0.253, 10.11, 22.689], [9.64, 8.36, 22.975], [1.41, 9.726, 17.845], [4.302, 8.314, 20.885], [0.251, 3.112, 22.687], [6.724, 8.143, 16.53], [5.126, 8.417, 15.639], [9.262, 6.634, 18.843], [2.976, 10.117, 22.491], [4.052, 10.069, 18.504], [1.725, 10.11, 24.076], [1.726, 6.609, 24.07], [6.976, 6.61, 24.078], [4.219, 1.385, 20.904], [3.091, 3.01, 20.293], [4.391, 8.362, 22.973], [3.402, 10.062, 20.309], [3.02, 8.362, 24.442], [8.16, 10.01, 20.342], [7.939, 6.674, 20.319], [6.489, 6.596, 17.751], [6.972, 3.109, 24.075], [3.088, 2.473, 16.246], [7.984, 3.17, 20.347], [10.482, 4.903, 19.082], [0.576, 1.361, 24.502], [2.606, 10.183, 15.757], [3.02, 4.859, 24.441], [9.639, 1.36, 22.975], [0.131, 1.582, 19.113], [5.828, 8.364, 24.503], [5.501, 3.109, 22.685], [5.094, 3.08, 14.776], [9.676, 10.141, 19.015], [9.245, 3.168, 18.822], [2.895, 0.75, 17.405], [2.978, 6.612, 22.487], [0.83, 7.464, 17.274], [5.504, 6.612, 22.688], [4.387, 1.359, 22.975], [0.578, 4.863, 24.5], [10.442, 9.649, 15.535], [8.227, 10.11, 22.492], [6.974, 10.11, 24.075], [9.637, 4.861, 22.975], [8.27, 8.36, 24.448], [5.289, 5.105, 18.456], [0.578, 8.358, 24.501], [3.029, 6.789, 20.358], [0.304, 8.293, 19.097], [9.259, 4.824, 20.846], [2.236, 7.754, 15.242], [2.1, 1.12, 19.476], [6.802, 4.868, 19.987], [8.226, 6.61, 22.492], [0.254, 6.61, 22.681], [5.827, 4.86, 24.5], [9.326, 1.451, 20.851], [1.113, 3.367, 19.912], [4.39, 4.86, 22.971], [5.825, 1.36, 24.501], [2.972, 3.106, 22.488], [3.018, 1.362, 24.451], [3.947, 4.917, 20.786], [8.223, 3.114, 22.491], [1.878, 8.671, 20.236], [5.506, 10.111, 22.682], [7.928, 1.381, 16.641], [3.744, 9.038, 14.187], [1.876, 4.48, 14.998], [6.932, 9.756, 17.748], [0.623, 1.761, 17.174], [1.036, 2.026, 14.623], [3.664, 6.404, 18.506], [1.298, 8.933, 16.217], [1.152, 6.323, 19.836], [9.744, 3.469, 15.64], [4.826, 3.225, 16.389], [8.06, 8.461, 14.992], [5.155, 5.042, 11.481], [2.976, 2.663, 14.0], [2.437, 6.013, 16.57], [6.708, 0.963, 17.678], [9.693, 1.169, 15.318], [7.117, 1.336, 19.458], [4.329, 4.925, 16.516], [0.854, 3.396, 15.908], [7.019, 8.416, 20.197], [1.021, 4.556, 17.388], [5.162, 1.262, 16.969], [4.025, 3.345, 18.642]]}, "structure_after_r2SCAN": {"cell_angstrom": [10.5, 10.5, 30.0], "elements": "O O O Si O O Si Si O O O O O O Si O O Si Si O O O Si O O Si Si Si Si O O O Si Si O O O O O O O O O Si O Si O O O O O O Si Si Si O Si O Si O Si O O Si O Si Si O O O O O O O Hf O O O Hf O O O Hf O O O O Hf Hf Hf O Hf Hf Hf O Hf Hf O Hf O Hf Hf O O O Hf Hf O O O O O Hf O O O Hf O O O Hf Hf O Hf O Hf Hf O O O O O O O O O Hf O O O O O O O O Lu O O O O O V O O V O O Lu Lu V Lu O O V O O O O", "tags": "001010111011001110000110000011110101011110001100110011000111111100001100212122211211121222112121112111212212211112122212222121111112221122221212111111111111111111111111", "positions_angstrom": [[1.993, 1.491, 9.092], [4.124, 2.274, 7.695], [2.137, 8.76, 12.311], [9.264, 4.665, 6.17], [8.65, 8.82, 10.176], [5.684, 2.677, 5.663], [4.716, 9.855, 9.73], [3.855, 4.297, 11.205], [8.319, 0.757, 10.637], [8.797, 4.752, 7.725], [8.439, 0.278, 13.4], [0.819, 5.696, 9.842], [2.145, 7.383, 8.155], [10.11, 0.345, 8.847], [6.606, 5.418, 10.782], [10.007, 8.852, 12.84], [3.56, 3.751, 9.742], [0.971, 0.713, 8.084], [4.201, 2.12, 6.089], [4.209, 0.537, 5.727], [8.827, 8.846, 6.18], [4.407, 2.95, 11.989], [8.729, 10.251, 9.421], [0.707, 1.694, 6.801], [6.186, 9.282, 6.16], [2.077, 8.446, 6.922], [9.853, 7.606, 6.49], [4.667, 9.713, 6.548], [4.778, 1.375, 11.938], [2.795, 6.439, 11.122], [7.804, 4.884, 11.746], [6.634, 4.625, 9.364], [0.854, 7.152, 9.119], [9.037, 3.844, 11.475], [7.365, 2.613, 7.794], [7.438, 8.559, 12.488], [4.688, 10.034, 8.136], [3.651, 8.729, 10.132], [0.599, 6.588, 12.419], [0.666, 8.24, 10.338], [4.547, 8.075, 12.557], [10.065, 7.369, 8.116], [2.804, 2.816, 5.516], [7.881, 3.848, 8.712], [4.413, 0.777, 10.485], [7.927, 1.191, 12.115], [1.689, 9.894, 7.527], [1.978, 3.761, 7.793], [0.021, 4.289, 11.753], [6.851, 6.95, 10.446], [3.549, 8.567, 6.247], [7.71, 10.076, 8.183], [3.366, 7.903, 11.509], [1.239, 5.437, 11.441], [2.926, 2.761, 8.662], [8.186, 3.61, 5.497], [1.425, 3.113, 6.408], [6.149, 9.446, 10.335], [8.556, 9.094, 13.527], [8.741, 2.556, 12.51], [7.246, 8.418, 10.891], [6.351, 1.291, 12.258], [3.9, 0.854, 13.183], [0.66, 8.135, 11.975], [9.304, 6.249, 5.754], [7.235, 2.443, 6.172], [7.643, 9.903, 6.573], [7.726, 0.898, 5.881], [8.812, 3.34, 9.942], [2.434, 4.333, 12.045], [0.268, 4.088, 5.837], [0.856, 7.983, 5.938], [8.049, 5.496, 24.093], [9.288, 8.961, 20.467], [1.505, 3.743, 23.717], [6.155, 4.145, 17.268], [8.047, 1.997, 24.088], [0.033, 10.744, 22.331], [9.42, 8.994, 22.618], [1.238, 10.298, 17.502], [4.086, 8.937, 20.533], [0.031, 3.746, 22.33], [6.783, 8.535, 16.516], [5.234, 8.807, 15.552], [9.054, 7.296, 18.43], [2.756, 10.751, 22.134], [3.904, 10.752, 18.195], [1.506, 10.744, 23.719], [1.506, 7.243, 23.712], [6.756, 7.244, 23.72], [4.004, 2.008, 20.566], [2.836, 3.595, 19.974], [4.172, 8.996, 22.615], [3.198, 10.684, 19.982], [2.8, 8.996, 24.085], [7.992, 10.619, 19.99], [7.64, 7.274, 19.865], [6.385, 7.185, 17.981], [6.752, 3.743, 23.717], [3.086, 2.986, 16.001], [7.799, 3.772, 20.002], [10.256, 5.541, 18.704], [0.357, 1.995, 24.145], [2.589, 10.655, 15.488], [2.8, 5.493, 24.083], [9.419, 1.994, 22.618], [-0.083, 2.224, 18.747], [5.608, 8.998, 24.145], [5.282, 3.743, 22.327], [5.107, 3.668, 14.576], [9.538, 10.778, 18.673], [9.048, 3.796, 18.447], [2.672, 1.313, 17.104], [2.758, 7.246, 22.129], [0.669, 8.035, 16.942], [5.284, 7.246, 22.331], [4.167, 1.993, 22.617], [0.359, 5.497, 24.143], [10.415, 10.221, 15.162], [8.007, 10.744, 22.134], [6.755, 10.744, 23.717], [9.418, 5.495, 22.618], [8.05, 8.994, 24.091], [5.014, 5.613, 18.376], [0.359, 8.992, 24.144], [2.782, 7.438, 20.017], [0.09, 8.907, 18.751], [9.049, 5.464, 20.455], [2.199, 8.228, 15.017], [1.871, 1.717, 19.169], [6.541, 5.378, 19.84], [8.006, 7.244, 22.135], [0.034, 7.244, 22.323], [5.608, 5.494, 24.142], [9.158, 2.084, 20.509], [0.899, 4.0, 19.544], [4.171, 5.494, 22.613], [5.606, 1.994, 24.144], [2.753, 3.74, 22.13], [2.798, 1.996, 24.093], [3.768, 5.533, 20.39], [8.004, 3.748, 22.133], [1.681, 9.286, 19.876], [5.286, 10.745, 22.324], [7.96, 1.931, 16.301], [3.816, 9.334, 14.092], [1.853, 4.958, 14.714], [6.975, 10.286, 17.497], [0.526, 2.364, 16.833], [1.022, 2.478, 14.352], [3.458, 6.994, 18.199], [1.207, 9.466, 15.91], [0.925, 6.938, 19.495], [9.684, 4.033, 15.111], [4.799, 3.811, 16.184], [8.165, 8.613, 15.009], [5.128, 5.258, 11.387], [3.015, 2.943, 13.824], [2.32, 6.516, 16.286], [6.722, 1.508, 17.336], [9.586, 1.736, 14.826], [6.983, 1.924, 19.122], [4.257, 5.488, 16.321], [0.754, 3.928, 15.549], [6.816, 9.066, 19.972], [0.814, 5.125, 17.025], [5.237, 1.804, 16.617], [3.844, 3.871, 18.355]]}, "run_times": ["melt and quench of 2 cells with the learned potential PET-MAD, 64 runs (168 atoms): 2,407 to 5,410 s each on 4 vCPUs (AMD EPYC, Intel Xeon).", "r²SCAN relaxation, 128 runs (168 atoms): 108 to 1,601 s each on 16 vCPUs (AMD EPYC, Intel Xeon).", "HSE06 single point, 4 runs (168 atoms): 664 to 1,218 s each on 16 vCPUs (AMD EPYC, Intel Xeon)."]}